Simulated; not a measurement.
{"material": "amorphous Ti₀.₉Ta₀.₁O₂.₀₅ on GaN", "family": "amorphous insulators on GaN and silicon carbide", "design": {"channel": "GaN", "host": "Ti", "guest": "Ta", "share": 0.1, "nitrogen": 0}, "what": "one periodic stack of amorphous Ti₀.₉Ta₀.₁O₂.₀₅ and GaN(0001), with two interfaces", "formula": "Ga120Ta4Ti32H18N120O83", "method": "Quenched from the melt with the learned potential PET-MAD, and partly relaxed in r²SCAN with the channel's inner planes held. The barriers use this stack's line-up, HSE06 edges for the channel, and dielectric-dependent PBE0 edges for the vibrating glass. The channel is two mirrored halves, whose backs are capped with hydrogen and face each other across a gap.", "check_against_measurements": {"summary": "Barriers for holes were compared with 18 photoemission values from three groups, mostly of simple oxides on GaN. A change of insulator within one group's values was 0.63 eV off, against 1.03 eV for predicting no change, but among the metal oxides alone it was hardly better than predicting no change. Barriers for electrons failed the same check (1.6 eV off, no better than no change), and oxynitrides, the interface's own dipole and the other properties are unchecked.", "properties": {"barrier for holes": {"bar": "missed, with an error in a change of 0.63 eV, where 0.5 was allowed and predicting no change gives 1.03", "least_change_taken_as_resolved": "0.65 eV"}}, "failed": {"barrier for electrons": "an error in a change of 1.63 eV, against a bar of 0.50 and 1.60 for predicting no change"}}, "known_limit": "Against 12 measured cases on GaN and SiC, ten of this method's conduction edges were within about 0.8 eV, as often high as low. MgO's was about 3 eV too low, and that of an oxide of Al and Ti 1.5 eV too high. So a change in the barrier for electrons between insulators was no better than predicting none.", "caveats": ["By our own rule, a cell is partly crystallised if its cations' strongest Bragg peak is over half a perfect crystal's. Glassy ones have 0.15 to 0.4 of it, and some lie between.", "The hybrid's gaps of these glasses can miss those of real films by about 2 eV either way. Silica's is 9.9 eV against a measured 8.9 (Afanas'ev and Stesmans, 2000), and MgO's barriers on GaN are 2.3 eV for holes and 0.1 for electrons, against a measured 1.2 and 2.8 (Supardan and colleagues, 2019)."], "against_photoemission": "This very pair wasn't compared. In the check's TiO₂ on GaN, the insulator's conduction edge over the channel's valence edge is 0.53 eV above one group's measured value, and the barrier for holes is 0.34 eV above one group's measured value. This design may miss by another amount.", "quench_ps": 13.8, "partly_crystallised": false, "strongest_bragg_peak_of_the_cations": 0.333, "barriers_ev": {"electrons": 0.495, "holes": 1.006}, "r2scan_gap_at_one_k_point_ev": 2.354, "largest_force_left_ev_angstrom": 0.143, "structure_from_learned_potential": {"lattice_angstrom": [[9.567, 5.524, 0.0], [-9.567, 5.524, 0.0], [0.0, 0.0, 45.397]], "sites_fractional": [["Ga", 0.9986, 0.4972, 0.6169], ["Ga", 0.1681, 0.8304, 0.6181], ["Ga", 0.0034, 0.0039, 0.6169], ["Ga", 0.1703, 0.333, 0.6169], ["Ga", 0.3318, 0.6621, 0.6165], ["Ga", 0.3334, 0.1606, 0.617], ["Ga", 0.5028, 0.5044, 0.6163], ["Ga", 0.6737, 0.838, 0.6193], ["Ga", 0.4986, 0.9962, 0.6175], ["Ga", 0.6587, 0.3322, 0.6199], ["Ga", 0.8385, 0.6683, 0.621], ["Ga", 0.8385, 0.1698, 0.6169], ["N", 0.1654, 0.6644, 0.603], ["N", 0.3332, 0.9954, 0.6026], ["N", 0.1705, 0.1673, 0.6028], ["N", 0.334, 0.4992, 0.6022], ["N", 0.5026, 0.8299, 0.6049], ["N", 0.4954, 0.3329, 0.6034], ["N", 0.6753, 0.6718, 0.6048], ["N", 0.8361, 0.0027, 0.6027], ["N", 0.6667, 0.1673, 0.6054], ["N", 0.8293, 0.4978, 0.6053], ["N", 0.0026, 0.8344, 0.605], ["N", 0.0048, 0.335, 0.603], ["Ga", 0.1665, 0.6666, 0.5605], ["Ga", 0.3329, 0.9991, 0.5603], ["Ga", 0.1673, 0.1669, 0.5604], ["Ga", 0.3331, 0.4996, 0.5601], ["Ga", 0.5008, 0.8328, 0.5612], ["Ga", 0.4992, 0.3331, 0.5607], ["Ga", 0.6689, 0.6683, 0.5615], ["Ga", 0.8336, 0.0002, 0.5605], ["Ga", 0.6666, 0.1672, 0.5615], ["Ga", 0.8321, 0.4999, 0.5617], ["Ga", 0.0002, 0.8331, 0.5615], ["Ga", 0.0011, 0.3337, 0.5604], ["N", 0.0, 0.5, 0.5467], ["N", 0.1667, 0.8333, 0.5467], ["N", 0.0, 0.0, 0.5467], ["N", 0.1667, 0.3333, 0.5467], ["N", 0.3333, 0.6667, 0.5467], ["N", 0.3333, 0.1667, 0.5467], ["N", 0.5, 0.5, 0.5467], ["N", 0.6667, 0.8333, 0.5467], ["N", 0.5, 0.0, 0.5467], ["N", 0.6667, 0.3333, 0.5467], ["N", 0.8333, 0.6667, 0.5467], ["N", 0.8333, 0.1667, 0.5467], ["Ga", 0.0, 0.5, 0.5036], ["Ga", 0.1667, 0.8333, 0.5036], ["Ga", 0.0, 0.0, 0.5036], ["Ga", 0.1667, 0.3333, 0.5036], ["Ga", 0.3333, 0.6667, 0.5036], ["Ga", 0.3333, 0.1667, 0.5036], ["Ga", 0.5, 0.5, 0.5036], ["Ga", 0.6667, 0.8333, 0.5036], ["Ga", 0.5, 0.0, 0.5036], ["Ga", 0.6667, 0.3333, 0.5036], ["Ga", 0.8333, 0.6667, 0.5036], ["Ga", 0.8333, 0.1667, 0.5036], ["N", 0.1667, 0.6667, 0.4895], ["N", 0.3333, 1.0, 0.4895], ["N", 0.1667, 0.1667, 0.4895], ["N", 0.3333, 0.5, 0.4895], ["N", 0.5, 0.8333, 0.4895], ["N", 0.5, 0.3333, 0.4895], ["N", 0.6667, 0.6667, 0.4895], ["N", 0.8333, 1.0, 0.4895], ["N", 0.6667, 0.1667, 0.4895], ["N", 0.8333, 0.5, 0.4895], ["N", 0.0, 0.8333, 0.4895], ["N", 1.0, 0.3333, 0.4895], ["Ga", 0.1667, 0.6667, 0.4464], ["Ga", 0.3333, 1.0, 0.4464], ["Ga", 0.1667, 0.1667, 0.4464], ["Ga", 0.3333, 0.5, 0.4464], ["Ga", 0.5, 0.8333, 0.4464], ["Ga", 0.5, 0.3333, 0.4464], ["Ga", 0.6667, 0.6667, 0.4464], ["Ga", 0.8333, 1.0, 0.4464], ["Ga", 0.6667, 0.1667, 0.4464], ["Ga", 0.8333, 0.5, 0.4464], ["Ga", 0.0, 0.8333, 0.4464], ["Ga", 1.0, 0.3333, 0.4464], ["N", 0.0, 0.5, 0.4323], ["N", 0.1667, 0.8333, 0.4323], ["N", 0.0, 0.0, 0.4323], ["N", 0.1667, 0.3333, 0.4323], ["N", 0.3333, 0.6667, 0.4323], ["N", 0.3333, 0.1667, 0.4323], ["N", 0.5, 0.5, 0.4323], ["N", 0.6667, 0.8333, 0.4323], ["N", 0.5, 0.0, 0.4323], ["N", 0.6667, 0.3333, 0.4323], ["N", 0.8333, 0.6667, 0.4323], ["N", 0.8333, 0.1667, 0.4323], ["Ga", 0.0, 0.5, 0.3892], ["Ga", 0.1667, 0.8333, 0.3892], ["Ga", 0.0, 0.0, 0.3892], ["Ga", 0.1667, 0.3333, 0.3892], ["Ga", 0.3333, 0.6667, 0.3892], ["Ga", 0.3333, 0.1667, 0.3892], ["Ga", 0.5, 0.5, 0.3892], ["Ga", 0.6667, 0.8333, 0.3892], ["Ga", 0.5, 0.0, 0.3892], ["Ga", 0.6667, 0.3333, 0.3892], ["Ga", 0.8333, 0.6667, 0.3892], ["Ga", 0.8333, 0.1667, 0.3892], ["N", 0.1667, 0.6667, 0.3751], ["N", 0.3333, 1.0, 0.3751], ["N", 0.1667, 0.1667, 0.3751], ["N", 0.3333, 0.5, 0.3751], ["N", 0.5, 0.8333, 0.3751], ["N", 0.5, 0.3333, 0.3751], ["N", 0.6667, 0.6667, 0.3751], ["N", 0.8333, 1.0, 0.3751], ["N", 0.6667, 0.1667, 0.3751], ["N", 0.8333, 0.5, 0.3751], ["N", 0.0, 0.8333, 0.3751], ["N", 1.0, 0.3333, 0.3751], ["H", 0.3333, 1.0, 0.3526], ["H", 0.1667, 0.1667, 0.3526], ["H", 0.3333, 0.5, 0.3526], ["H", 0.5, 0.8333, 0.3526], ["H", 0.6667, 0.6667, 0.3526], ["H", 0.6667, 0.1667, 0.3526], ["H", 0.8333, 0.5, 0.3526], ["H", 0.0, 0.8333, 0.3526], ["H", 1.0, 0.3333, 0.3526], ["Ga", 0.9976, 0.4968, 0.0007], ["Ga", 0.1642, 0.8301, 0.0003], ["Ga", 0.999, 0.0041, 0.001], ["Ga", 0.1653, 0.332, 1.0], ["Ga", 0.3323, 0.665, 0.9982], ["Ga", 0.3305, 0.1669, 0.0021], ["Ga", 0.4975, 0.4943, 0.9997], ["Ga", 0.6645, 0.8281, 0.0001], ["Ga", 0.5003, 0.0003, 0.9997], ["Ga", 0.6648, 0.3322, 0.0019], ["Ga", 0.833, 0.6652, 0.001], ["Ga", 0.8307, 0.1659, 0.0012], ["N", 0.1662, 0.6639, 0.0138], ["N", 0.3309, 0.9973, 0.0134], ["N", 0.1649, 0.1673, 0.0158], ["N", 0.3336, 0.4998, 0.0131], ["N", 0.4984, 0.8314, 0.013], ["N", 0.4997, 0.332, 0.0153], ["N", 0.665, 0.6618, 0.0145], ["N", 0.827, 0.9967, 0.0144], ["N", 0.6644, 0.1647, 0.015], ["N", 0.8328, 0.5004, 0.015], ["N", 0.9985, 0.8348, 0.0137], ["N", 0.9981, 0.3324, 0.015], ["Ga", 0.167, 0.666, 0.0569], ["Ga", 0.3333, 0.9996, 0.0569], ["Ga", 0.1664, 0.1672, 0.0578], ["Ga", 0.3335, 0.5001, 0.0565], ["Ga", 0.4998, 0.8329, 0.0565], ["Ga", 0.5003, 0.3338, 0.0577], ["Ga", 0.6664, 0.6658, 0.0572], ["Ga", 0.8322, 0.9994, 0.0572], ["Ga", 0.6665, 0.1662, 0.0575], ["Ga", 0.8335, 0.5002, 0.0576], ["Ga", 0.9998, 0.8338, 0.0571], ["Ga", 0.0001, 0.3333, 0.0574], ["N", 0.0, 0.5, 0.0713], ["N", 0.1667, 0.8333, 0.0713], ["N", 0.0, 0.0, 0.0713], ["N", 0.1667, 0.3333, 0.0713], ["N", 0.3333, 0.6667, 0.0713], ["N", 0.3333, 0.1667, 0.0713], ["N", 0.5, 0.5, 0.0713], ["N", 0.6667, 0.8333, 0.0713], ["N", 0.5, 0.0, 0.0713], ["N", 0.6667, 0.3333, 0.0713], ["N", 0.8333, 0.6667, 0.0713], ["N", 0.8333, 0.1667, 0.0713], ["Ga", 0.0, 0.5, 0.1144], ["Ga", 0.1667, 0.8333, 0.1144], ["Ga", 0.0, 0.0, 0.1144], ["Ga", 0.1667, 0.3333, 0.1144], ["Ga", 0.3333, 0.6667, 0.1144], ["Ga", 0.3333, 0.1667, 0.1144], ["Ga", 0.5, 0.5, 0.1144], ["Ga", 0.6667, 0.8333, 0.1144], ["Ga", 0.5, 0.0, 0.1144], ["Ga", 0.6667, 0.3333, 0.1144], ["Ga", 0.8333, 0.6667, 0.1144], ["Ga", 0.8333, 0.1667, 0.1144], ["N", 0.1667, 0.6667, 0.1285], ["N", 0.3333, 1.0, 0.1285], ["N", 0.1667, 0.1667, 0.1285], ["N", 0.3333, 0.5, 0.1285], ["N", 0.5, 0.8333, 0.1285], ["N", 0.5, 0.3333, 0.1285], ["N", 0.6667, 0.6667, 0.1285], ["N", 0.8333, 1.0, 0.1285], ["N", 0.6667, 0.1667, 0.1285], ["N", 0.8333, 0.5, 0.1285], ["N", 0.0, 0.8333, 0.1285], ["N", 1.0, 0.3333, 0.1285], ["Ga", 0.1667, 0.6667, 0.1716], ["Ga", 0.3333, 1.0, 0.1716], ["Ga", 0.1667, 0.1667, 0.1716], ["Ga", 0.3333, 0.5, 0.1716], ["Ga", 0.5, 0.8333, 0.1716], ["Ga", 0.5, 0.3333, 0.1716], ["Ga", 0.6667, 0.6667, 0.1716], ["Ga", 0.8333, 1.0, 0.1716], ["Ga", 0.6667, 0.1667, 0.1716], ["Ga", 0.8333, 0.5, 0.1716], ["Ga", 0.0, 0.8333, 0.1716], ["Ga", 1.0, 0.3333, 0.1716], ["N", 0.0, 0.5, 0.1857], ["N", 0.1667, 0.8333, 0.1857], ["N", 0.0, 0.0, 0.1857], ["N", 0.1667, 0.3333, 0.1857], ["N", 0.3333, 0.6667, 0.1857], ["N", 0.3333, 0.1667, 0.1857], ["N", 0.5, 0.5, 0.1857], ["N", 0.6667, 0.8333, 0.1857], ["N", 0.5, 0.0, 0.1857], ["N", 0.6667, 0.3333, 0.1857], ["N", 0.8333, 0.6667, 0.1857], ["N", 0.8333, 0.1667, 0.1857], ["Ga", 0.0, 0.5, 0.2288], ["Ga", 0.1667, 0.8333, 0.2288], ["Ga", 0.0, 0.0, 0.2288], ["Ga", 0.1667, 0.3333, 0.2288], ["Ga", 0.3333, 0.6667, 0.2288], ["Ga", 0.3333, 0.1667, 0.2288], ["Ga", 0.5, 0.5, 0.2288], ["Ga", 0.6667, 0.8333, 0.2288], ["Ga", 0.5, 0.0, 0.2288], ["Ga", 0.6667, 0.3333, 0.2288], ["Ga", 0.8333, 0.6667, 0.2288], ["Ga", 0.8333, 0.1667, 0.2288], ["N", 0.1667, 0.6667, 0.2429], ["N", 0.3333, 1.0, 0.2429], ["N", 0.1667, 0.1667, 0.2429], ["N", 0.3333, 0.5, 0.2429], ["N", 0.5, 0.8333, 0.2429], ["N", 0.5, 0.3333, 0.2429], ["N", 0.6667, 0.6667, 0.2429], ["N", 0.8333, 1.0, 0.2429], ["N", 0.6667, 0.1667, 0.2429], ["N", 0.8333, 0.5, 0.2429], ["N", 0.0, 0.8333, 0.2429], ["N", 1.0, 0.3333, 0.2429], ["H", 0.3333, 1.0, 0.2654], ["H", 0.1667, 0.1667, 0.2654], ["H", 0.3333, 0.5, 0.2654], ["H", 0.5, 0.8333, 0.2654], ["H", 0.6667, 0.6667, 0.2654], ["H", 0.6667, 0.1667, 0.2654], ["H", 0.8333, 0.5, 0.2654], ["H", 0.0, 0.8333, 0.2654], ["H", 1.0, 0.3333, 0.2654], ["O", 0.6418, 0.9735, 0.907], ["O", 0.514, 0.0144, 0.9595], ["O", 0.6565, 0.5499, 0.698], ["Ti", 0.687, 0.8223, 0.7543], ["Ta", 0.7738, 0.9425, 0.8893], ["Ti", 0.5119, 0.0342, 0.9216], ["O", 0.5922, 0.8673, 0.7233], ["O", 0.4864, 0.0823, 0.7076], ["Ti", 0.8957, 0.3352, 0.6868], ["O", 0.8865, 0.8794, 0.7036], ["O", 0.9449, 0.1601, 0.8049], ["O", 0.1405, 0.4561, 0.8677], ["Ti", 0.6147, 0.0524, 0.7264], ["Ti", 0.8986, 0.7034, 0.7672], ["O", 0.3396, 0.183, 0.8205], ["O", 0.2213, 0.9558, 0.8638], ["O", 0.7253, 0.9039, 0.6581], ["Ti", 0.1987, 0.1687, 0.6794], ["O", 0.3808, 0.7218, 0.811], ["O", 0.1405, 0.3366, 0.9604], ["O", 0.3297, 0.2063, 0.9636], ["O", 0.4046, 0.5931, 0.8993], ["O", 0.1873, 0.0224, 0.7064], ["O", 0.995, 0.4888, 0.6576], ["Ti", 0.1908, 0.0264, 0.787], ["O", 0.2108, 0.6405, 0.7576], ["O", 0.933, 0.064, 0.9082], ["Ta", 0.9969, 0.6623, 0.9353], ["Ti", 0.3948, 0.726, 0.7357], ["Ti", 0.3825, 0.0788, 0.8453], ["O", 0.2891, 0.7895, 0.7046], ["O", 0.292, 0.0976, 0.6564], ["O", 0.7931, 0.0314, 0.8537], ["O", 0.9927, 0.0491, 0.9629], ["O", 0.8309, 0.6579, 0.9577], ["O", 0.8443, 0.1934, 0.9601], ["Ti", 0.4044, 0.2851, 0.9302], ["Ti", 0.1681, 0.6427, 0.6781], ["Ti", 0.557, 0.2434, 0.7682], ["O", 0.1247, 0.1418, 0.7621], ["O", 0.9859, 0.3445, 0.7581], ["O", 0.2544, 0.2874, 0.9109], ["Ti", 0.683, 0.3658, 0.8829], ["O", 0.6817, 0.8387, 0.7936], ["Ta", 0.5471, 0.5815, 0.8778], ["O", 0.8104, 0.674, 0.8036], ["O", 0.5797, 0.4523, 0.9057], ["O", 0.1065, 0.1944, 0.8565], ["O", 0.6767, 0.228, 0.9079], ["O", 0.9396, 0.6347, 0.7291], ["O", 0.5018, 0.5615, 0.6544], ["O", 0.9632, 0.4951, 0.9604], ["O", 0.4907, 0.6745, 0.7615], ["Ti", 0.5804, 0.3633, 0.6958], ["O", 0.2108, 0.8771, 0.7993], ["O", 0.0422, 0.8819, 0.7598], ["O", 0.4519, 0.9657, 0.6565], ["Ti", 0.0028, 0.1886, 0.9418], ["O", 0.4685, 0.0093, 0.823], ["O", 0.0554, 0.4871, 0.7081], ["O", 0.9085, 0.8918, 0.8624], ["O", 0.5782, 0.3466, 0.7376], ["O", 0.5271, 0.2424, 0.8604], ["Ti", 0.3709, 0.8708, 0.7956], ["O", 0.8779, 0.1973, 0.6568], ["Ti", 0.8082, 0.3267, 0.9394], ["Ti", 0.2214, 0.3473, 0.876], ["Ti", 0.666, 0.6451, 0.9416], ["Ti", 0.4973, 0.3698, 0.8256], ["O", 0.4213, 0.142, 0.9158], ["O", 0.1689, 0.7935, 0.6587], ["O", 0.5172, 0.4901, 0.9585], ["O", 0.3773, 0.3261, 0.6935], ["O", 0.6628, 0.1613, 0.7585], ["Ti", 0.5187, 0.6828, 0.8063], ["Ti", 0.0342, 0.8329, 0.8654], ["O", 0.1199, 0.6117, 0.911], ["O", 0.2863, 0.6126, 0.6564], ["O", 0.3302, 0.6704, 0.9575], ["O", 0.635, 0.3622, 0.8025], ["Ti", 0.8611, 0.0333, 0.6795], ["O", 0.8327, 0.3984, 0.8584], ["O", 0.7666, 0.3645, 0.6985], ["O", 0.5792, 0.7034, 0.847], ["O", 0.6636, 0.7812, 0.9605], ["O", 0.2075, 0.3325, 0.6576], ["O", 0.9591, 0.3177, 0.9113], ["O", 0.44, 0.8992, 0.7585], ["O", 0.8695, 0.6846, 0.6616], ["Ti", 0.8244, 0.5441, 0.8238], ["O", 0.6952, 0.733, 0.9026], ["O", 0.0015, 0.7764, 0.9038], ["O", 0.8494, 0.4866, 0.9111], ["O", 0.3502, 0.5805, 0.71], ["O", 0.7586, 0.7061, 0.7466], ["Ti", 0.8355, 0.6866, 0.6995], ["O", 0.8531, 0.0038, 0.751], ["Ti", 0.9912, 0.4489, 0.8855], ["Ti", 0.3353, 0.9622, 0.6829], ["Ti", 0.9758, 0.1735, 0.7674], ["O", 0.0186, 0.0506, 0.6564], ["O", 0.9748, 0.6661, 0.8456], ["Ti", 0.3609, 0.482, 0.6787], ["O", 0.6671, 0.5089, 0.8511], ["O", 0.4772, 0.4943, 0.8048], ["O", 0.0588, 0.9915, 0.8151], ["O", 0.7887, 0.1333, 0.706], ["O", 0.9296, 0.5526, 0.783], ["O", 0.3714, 0.12, 0.7693], ["O", 0.1271, 0.7919, 0.9606], ["Ta", 0.0275, 0.5255, 0.7494], ["Ti", 0.0414, 0.0067, 0.7282], ["O", 0.3744, 0.8563, 0.9092], ["Ti", 0.3129, 0.6805, 0.9194], ["Ti", 0.9624, 0.0601, 0.836], ["O", 0.5966, 0.3231, 0.6577], ["O", 0.6761, 0.3253, 0.9617], ["O", 0.3952, 0.4121, 0.8585], ["O", 0.0511, 0.1545, 0.706]]}, "structure_after_r2scan": {"lattice_angstrom": [[9.567, 5.524, 0.0], [-9.567, 5.524, 0.0], [0.0, 0.0, 45.397]], "sites_fractional": [["Ga", 0.9973, 0.4961, 0.6172], ["Ga", 0.1677, 0.8303, 0.618], ["Ga", 0.0028, 0.0038, 0.6171], ["Ga", 0.1706, 0.3327, 0.6169], ["Ga", 0.331, 0.6612, 0.6167], ["Ga", 0.3327, 0.1595, 0.6167], ["Ga", 0.5031, 0.5043, 0.6161], ["Ga", 0.6732, 0.8379, 0.6194], ["Ga", 0.4984, 0.9958, 0.6174], ["Ga", 0.659, 0.3315, 0.62], ["Ga", 0.8377, 0.6674, 0.6208], ["Ga", 0.8388, 0.1696, 0.6171], ["N", 0.1648, 0.6637, 0.6032], ["N", 0.3329, 0.9947, 0.6025], ["N", 0.17, 0.1668, 0.6028], ["N", 0.3342, 0.499, 0.6023], ["N", 0.5019, 0.8291, 0.6049], ["N", 0.4958, 0.3323, 0.6037], ["N", 0.675, 0.672, 0.6048], ["N", 0.8359, 0.0027, 0.6029], ["N", 0.6669, 0.1669, 0.6055], ["N", 0.8289, 0.4973, 0.6052], ["N", 0.0021, 0.8342, 0.6051], ["N", 0.0051, 0.3347, 0.6031], ["Ga", 0.1664, 0.6664, 0.5607], ["Ga", 0.3328, 0.999, 0.5603], ["Ga", 0.1672, 0.1669, 0.5605], ["Ga", 0.333, 0.4996, 0.5601], ["Ga", 0.5007, 0.8326, 0.5613], ["Ga", 0.4993, 0.333, 0.5608], ["Ga", 0.669, 0.6685, 0.5614], ["Ga", 0.8336, 0.0003, 0.5606], ["Ga", 0.6667, 0.1672, 0.5616], ["Ga", 0.8321, 0.4998, 0.5617], ["Ga", 0.0001, 0.8332, 0.5616], ["Ga", 0.0012, 0.3338, 0.5605], ["N", 0.0, 0.5, 0.5467], ["N", 0.1667, 0.8333, 0.5467], ["N", 0.0, 0.0, 0.5467], ["N", 0.1667, 0.3333, 0.5467], ["N", 0.3333, 0.6667, 0.5467], ["N", 0.3333, 0.1667, 0.5467], ["N", 0.5, 0.5, 0.5467], ["N", 0.6667, 0.8333, 0.5467], ["N", 0.5, 0.0, 0.5467], ["N", 0.6667, 0.3333, 0.5467], ["N", 0.8333, 0.6667, 0.5467], ["N", 0.8333, 0.1667, 0.5467], ["Ga", 0.0, 0.5, 0.5036], ["Ga", 0.1667, 0.8333, 0.5036], ["Ga", 0.0, 0.0, 0.5036], ["Ga", 0.1667, 0.3333, 0.5036], ["Ga", 0.3333, 0.6667, 0.5036], ["Ga", 0.3333, 0.1667, 0.5036], ["Ga", 0.5, 0.5, 0.5036], ["Ga", 0.6667, 0.8333, 0.5036], ["Ga", 0.5, 0.0, 0.5036], ["Ga", 0.6667, 0.3333, 0.5036], ["Ga", 0.8333, 0.6667, 0.5036], ["Ga", 0.8333, 0.1667, 0.5036], ["N", 0.1667, 0.6667, 0.4895], ["N", 0.3333, 1.0, 0.4895], ["N", 0.1667, 0.1667, 0.4895], ["N", 0.3333, 0.5, 0.4895], ["N", 0.5, 0.8333, 0.4895], ["N", 0.5, 0.3333, 0.4895], ["N", 0.6667, 0.6667, 0.4895], ["N", 0.8333, 1.0, 0.4895], ["N", 0.6667, 0.1667, 0.4895], ["N", 0.8333, 0.5, 0.4895], ["N", 0.0, 0.8333, 0.4895], ["N", 1.0, 0.3333, 0.4895], ["Ga", 0.1667, 0.6667, 0.4464], ["Ga", 0.3333, 1.0, 0.4464], ["Ga", 0.1667, 0.1667, 0.4464], ["Ga", 0.3333, 0.5, 0.4464], ["Ga", 0.5, 0.8333, 0.4464], ["Ga", 0.5, 0.3333, 0.4464], ["Ga", 0.6667, 0.6667, 0.4464], ["Ga", 0.8333, 1.0, 0.4464], ["Ga", 0.6667, 0.1667, 0.4464], ["Ga", 0.8333, 0.5, 0.4464], ["Ga", 0.0, 0.8333, 0.4464], ["Ga", 1.0, 0.3333, 0.4464], ["N", 0.0, 0.5, 0.4323], ["N", 0.1667, 0.8333, 0.4323], ["N", 0.0, 0.0, 0.4323], ["N", 0.1667, 0.3333, 0.4323], ["N", 0.3333, 0.6667, 0.4323], ["N", 0.3333, 0.1667, 0.4323], ["N", 0.5, 0.5, 0.4323], ["N", 0.6667, 0.8333, 0.4323], ["N", 0.5, 0.0, 0.4323], ["N", 0.6667, 0.3333, 0.4323], ["N", 0.8333, 0.6667, 0.4323], ["N", 0.8333, 0.1667, 0.4323], ["Ga", 0.0, 0.5, 0.3892], ["Ga", 0.1667, 0.8333, 0.3892], ["Ga", 0.0, 0.0, 0.3892], ["Ga", 0.1667, 0.3333, 0.3892], ["Ga", 0.3333, 0.6667, 0.3892], ["Ga", 0.3333, 0.1667, 0.3892], ["Ga", 0.5, 0.5, 0.3892], ["Ga", 0.6667, 0.8333, 0.3892], ["Ga", 0.5, 0.0, 0.3892], ["Ga", 0.6667, 0.3333, 0.3892], ["Ga", 0.8333, 0.6667, 0.3892], ["Ga", 0.8333, 0.1667, 0.3892], ["N", 0.1667, 0.6667, 0.3751], ["N", 0.3333, 1.0, 0.3751], ["N", 0.1667, 0.1667, 0.3751], ["N", 0.3333, 0.5, 0.3751], ["N", 0.5, 0.8333, 0.3751], ["N", 0.5, 0.3333, 0.3751], ["N", 0.6667, 0.6667, 0.3751], ["N", 0.8333, 1.0, 0.3751], ["N", 0.6667, 0.1667, 0.3751], ["N", 0.8333, 0.5, 0.3751], ["N", 0.0, 0.8333, 0.3751], ["N", 1.0, 0.3333, 0.3751], ["H", 0.3333, 1.0, 0.3526], ["H", 0.1667, 0.1667, 0.3526], ["H", 0.3333, 0.5, 0.3526], ["H", 0.5, 0.8333, 0.3526], ["H", 0.6667, 0.6667, 0.3526], ["H", 0.6667, 0.1667, 0.3526], ["H", 0.8333, 0.5, 0.3526], ["H", 0.0, 0.8333, 0.3526], ["H", 1.0, 0.3333, 0.3526], ["Ga", 0.999, 0.5002, 0.0005], ["Ga", 0.1658, 0.8334, 0.0004], ["Ga", 0.9994, 0.0063, 0.0009], ["Ga", 0.1663, 0.3342, 0.9997], ["Ga", 0.3334, 0.6677, 0.9982], ["Ga", 0.3319, 0.17, 0.0019], ["Ga", 0.4993, 0.4966, 0.9995], ["Ga", 0.6651, 0.8303, 0.0001], ["Ga", 0.5019, 0.0031, 0.9994], ["Ga", 0.6663, 0.3347, 0.0018], ["Ga", 0.8344, 0.6677, 0.0007], ["Ga", 0.8317, 0.1688, 0.0013], ["N", 0.1675, 0.6667, 0.0138], ["N", 0.3328, 0.0006, 0.0132], ["N", 0.1658, 0.1695, 0.0156], ["N", 0.3351, 0.5021, 0.0129], ["N", 0.4995, 0.8341, 0.013], ["N", 0.501, 0.3345, 0.0153], ["N", 0.6665, 0.6642, 0.0144], ["N", 0.8276, 0.9993, 0.0143], ["N", 0.6656, 0.1673, 0.015], ["N", 0.834, 0.503, 0.015], ["N", 0.9994, 0.8372, 0.0136], ["N", 0.9996, 0.3353, 0.0148], ["Ga", 0.1671, 0.6662, 0.0569], ["Ga", 0.3336, 0.0001, 0.0568], ["Ga", 0.1664, 0.1675, 0.0577], ["Ga", 0.3336, 0.5003, 0.0564], ["Ga", 0.4999, 0.8333, 0.0565], ["Ga", 0.5005, 0.3341, 0.0577], ["Ga", 0.6665, 0.666, 0.0572], ["Ga", 0.8322, 0.9998, 0.0572], ["Ga", 0.6666, 0.1665, 0.0575], ["Ga", 0.8336, 0.5005, 0.0575], ["Ga", 0.9998, 0.834, 0.057], ["Ga", 0.0002, 0.3338, 0.0573], ["N", 0.0, 0.5, 0.0713], ["N", 0.1667, 0.8333, 0.0713], ["N", 0.0, 0.0, 0.0713], ["N", 0.1667, 0.3333, 0.0713], ["N", 0.3333, 0.6667, 0.0713], ["N", 0.3333, 0.1667, 0.0713], ["N", 0.5, 0.5, 0.0713], ["N", 0.6667, 0.8333, 0.0713], ["N", 0.5, 0.0, 0.0713], ["N", 0.6667, 0.3333, 0.0713], ["N", 0.8333, 0.6667, 0.0713], ["N", 0.8333, 0.1667, 0.0713], ["Ga", 0.0, 0.5, 0.1144], ["Ga", 0.1667, 0.8333, 0.1144], ["Ga", 0.0, 0.0, 0.1144], ["Ga", 0.1667, 0.3333, 0.1144], ["Ga", 0.3333, 0.6667, 0.1144], ["Ga", 0.3333, 0.1667, 0.1144], ["Ga", 0.5, 0.5, 0.1144], ["Ga", 0.6667, 0.8333, 0.1144], ["Ga", 0.5, 0.0, 0.1144], ["Ga", 0.6667, 0.3333, 0.1144], ["Ga", 0.8333, 0.6667, 0.1144], ["Ga", 0.8333, 0.1667, 0.1144], ["N", 0.1667, 0.6667, 0.1285], ["N", 0.3333, 1.0, 0.1285], ["N", 0.1667, 0.1667, 0.1285], ["N", 0.3333, 0.5, 0.1285], ["N", 0.5, 0.8333, 0.1285], ["N", 0.5, 0.3333, 0.1285], ["N", 0.6667, 0.6667, 0.1285], ["N", 0.8333, 1.0, 0.1285], ["N", 0.6667, 0.1667, 0.1285], ["N", 0.8333, 0.5, 0.1285], ["N", 0.0, 0.8333, 0.1285], ["N", 1.0, 0.3333, 0.1285], ["Ga", 0.1667, 0.6667, 0.1716], ["Ga", 0.3333, 1.0, 0.1716], ["Ga", 0.1667, 0.1667, 0.1716], ["Ga", 0.3333, 0.5, 0.1716], ["Ga", 0.5, 0.8333, 0.1716], ["Ga", 0.5, 0.3333, 0.1716], ["Ga", 0.6667, 0.6667, 0.1716], ["Ga", 0.8333, 1.0, 0.1716], ["Ga", 0.6667, 0.1667, 0.1716], ["Ga", 0.8333, 0.5, 0.1716], ["Ga", 0.0, 0.8333, 0.1716], ["Ga", 1.0, 0.3333, 0.1716], ["N", 0.0, 0.5, 0.1857], ["N", 0.1667, 0.8333, 0.1857], ["N", 0.0, 0.0, 0.1857], ["N", 0.1667, 0.3333, 0.1857], ["N", 0.3333, 0.6667, 0.1857], ["N", 0.3333, 0.1667, 0.1857], ["N", 0.5, 0.5, 0.1857], ["N", 0.6667, 0.8333, 0.1857], ["N", 0.5, 0.0, 0.1857], ["N", 0.6667, 0.3333, 0.1857], ["N", 0.8333, 0.6667, 0.1857], ["N", 0.8333, 0.1667, 0.1857], ["Ga", 0.0, 0.5, 0.2288], ["Ga", 0.1667, 0.8333, 0.2288], ["Ga", 0.0, 0.0, 0.2288], ["Ga", 0.1667, 0.3333, 0.2288], ["Ga", 0.3333, 0.6667, 0.2288], ["Ga", 0.3333, 0.1667, 0.2288], ["Ga", 0.5, 0.5, 0.2288], ["Ga", 0.6667, 0.8333, 0.2288], ["Ga", 0.5, 0.0, 0.2288], ["Ga", 0.6667, 0.3333, 0.2288], ["Ga", 0.8333, 0.6667, 0.2288], ["Ga", 0.8333, 0.1667, 0.2288], ["N", 0.1667, 0.6667, 0.2429], ["N", 0.3333, 1.0, 0.2429], ["N", 0.1667, 0.1667, 0.2429], ["N", 0.3333, 0.5, 0.2429], ["N", 0.5, 0.8333, 0.2429], ["N", 0.5, 0.3333, 0.2429], ["N", 0.6667, 0.6667, 0.2429], ["N", 0.8333, 1.0, 0.2429], ["N", 0.6667, 0.1667, 0.2429], ["N", 0.8333, 0.5, 0.2429], ["N", 0.0, 0.8333, 0.2429], ["N", 1.0, 0.3333, 0.2429], ["H", 0.3333, 1.0, 0.2654], ["H", 0.1667, 0.1667, 0.2654], ["H", 0.3333, 0.5, 0.2654], ["H", 0.5, 0.8333, 0.2654], ["H", 0.6667, 0.6667, 0.2654], ["H", 0.6667, 0.1667, 0.2654], ["H", 0.8333, 0.5, 0.2654], ["H", 0.0, 0.8333, 0.2654], ["H", 1.0, 0.3333, 0.2654], ["O", 0.6483, 0.9874, 0.9054], ["O", 0.521, 0.0236, 0.9593], ["O", 0.6566, 0.54, 0.6995], ["Ti", 0.6959, 0.8264, 0.7531], ["Ta", 0.779, 0.9528, 0.8883], ["Ti", 0.518, 0.0453, 0.9214], ["O", 0.6045, 0.8708, 0.7219], ["O", 0.4897, 0.0852, 0.7069], ["Ti", 0.8937, 0.3304, 0.6878], ["O", 0.8872, 0.8748, 0.7035], ["O", 0.9596, 0.1629, 0.8034], ["O", 0.1515, 0.4668, 0.8688], ["Ti", 0.611, 0.0517, 0.7274], ["Ti", 0.9032, 0.7028, 0.7671], ["O", 0.3536, 0.2067, 0.8195], ["O", 0.2316, 0.9729, 0.8643], ["O", 0.7231, 0.9019, 0.6583], ["Ti", 0.1998, 0.168, 0.6788], ["O", 0.4061, 0.7648, 0.8088], ["O", 0.1426, 0.3386, 0.9601], ["O", 0.3329, 0.2139, 0.9635], ["O", 0.4175, 0.6104, 0.8998], ["O", 0.1895, 0.0162, 0.7055], ["O", 0.9911, 0.4869, 0.6578], ["Ti", 0.1908, 0.0222, 0.7869], ["O", 0.2188, 0.6414, 0.7559], ["O", 0.936, 0.0719, 0.908], ["Ta", 0.0046, 0.6752, 0.9347], ["Ti", 0.4028, 0.7293, 0.735], ["Ti", 0.391, 0.1028, 0.846], ["O", 0.2911, 0.7878, 0.7037], ["O", 0.292, 0.0964, 0.656], ["O", 0.8078, 0.0487, 0.8528], ["O", 0.9899, 0.0512, 0.9628], ["O", 0.8357, 0.6664, 0.9576], ["O", 0.8457, 0.2013, 0.9603], ["Ti", 0.4139, 0.2986, 0.931], ["Ti", 0.1645, 0.6407, 0.6775], ["Ti", 0.5622, 0.2448, 0.7703], ["O", 0.1393, 0.1396, 0.7616], ["O", 0.9975, 0.3469, 0.7576], ["O", 0.2672, 0.3014, 0.9109], ["Ti", 0.6929, 0.3844, 0.8835], ["O", 0.6981, 0.8531, 0.7927], ["Ta", 0.558, 0.5998, 0.8773], ["O", 0.8237, 0.6848, 0.8037], ["O", 0.5922, 0.4713, 0.9061], ["O", 0.1168, 0.2028, 0.8563], ["O", 0.6852, 0.2436, 0.9076], ["O", 0.9452, 0.6351, 0.7286], ["O", 0.5044, 0.5566, 0.6546], ["O", 0.9682, 0.5048, 0.9602], ["O", 0.5015, 0.6858, 0.7619], ["Ti", 0.5801, 0.3536, 0.6965], ["O", 0.2101, 0.8674, 0.798], ["O", 0.0456, 0.8821, 0.7599], ["O", 0.4523, 0.9646, 0.6563], ["Ti", 0.0009, 0.1921, 0.9422], ["O", 0.4766, 0.0348, 0.8237], ["O", 0.0579, 0.485, 0.7077], ["O", 0.9145, 0.902, 0.8623], ["O", 0.56, 0.3327, 0.7391], ["O", 0.5349, 0.2644, 0.8611], ["Ti", 0.3871, 0.9107, 0.7928], ["O", 0.8767, 0.1955, 0.6571], ["Ti", 0.8138, 0.3383, 0.9396], ["Ti", 0.2306, 0.3563, 0.876], ["Ti", 0.6707, 0.6517, 0.9412], ["Ti", 0.5093, 0.3917, 0.8254], ["O", 0.4312, 0.1561, 0.916], ["O", 0.1673, 0.7935, 0.6587], ["O", 0.5224, 0.4943, 0.9585], ["O", 0.3761, 0.3225, 0.6933], ["O", 0.6692, 0.1695, 0.7588], ["Ti", 0.5323, 0.71, 0.8064], ["Ti", 0.0451, 0.848, 0.8646], ["O", 0.1268, 0.6226, 0.9112], ["O", 0.2844, 0.6099, 0.6565], ["O", 0.3347, 0.6775, 0.9576], ["O", 0.6436, 0.3756, 0.8027], ["Ti", 0.8578, 0.0307, 0.6799], ["O", 0.8426, 0.414, 0.8585], ["O", 0.7661, 0.3607, 0.7012], ["O", 0.5918, 0.7298, 0.8481], ["O", 0.6636, 0.7847, 0.9605], ["O", 0.208, 0.3305, 0.6575], ["O", 0.9637, 0.3281, 0.9115], ["O", 0.4541, 0.909, 0.7546], ["O", 0.8646, 0.6785, 0.6615], ["Ti", 0.8371, 0.5547, 0.8242], ["O", 0.7055, 0.7469, 0.9028], ["O", 0.0095, 0.7886, 0.9034], ["O", 0.8575, 0.4995, 0.9112], ["O", 0.3665, 0.5859, 0.7098], ["O", 0.7617, 0.7037, 0.7465], ["Ti", 0.8346, 0.6805, 0.6995], ["O", 0.8674, 0.0072, 0.7504], ["Ti", 0.0002, 0.4604, 0.8857], ["Ti", 0.3346, 0.959, 0.6827], ["Ti", 0.9923, 0.177, 0.7659], ["O", 0.0168, 0.0496, 0.6567], ["O", 0.9874, 0.6803, 0.8455], ["Ti", 0.3633, 0.48, 0.6787], ["O", 0.6793, 0.5275, 0.8513], ["O", 0.4904, 0.5193, 0.8058], ["O", 0.0734, 0.9916, 0.8172], ["O", 0.7931, 0.134, 0.7065], ["O", 0.9365, 0.5549, 0.783], ["O", 0.3819, 0.0928, 0.7731], ["O", 0.1336, 0.8026, 0.9605], ["Ta", 0.0346, 0.5266, 0.7491], ["Ti", 0.0445, 0.0011, 0.7272], ["O", 0.3796, 0.8671, 0.9098], ["Ti", 0.3202, 0.691, 0.9195], ["Ti", 0.9719, 0.0682, 0.8358], ["O", 0.6012, 0.3215, 0.6583], ["O", 0.6784, 0.3337, 0.9616], ["O", 0.4057, 0.4295, 0.8588], ["O", 0.0562, 0.153, 0.7068]]}, "definitions": "The barrier for holes is the channel's valence edge less the insulator's, and that for electrons is the insulator's conduction edge less the channel's. By our own rule, the glass's valence edge passes over one filled level for every 20 anions, which in oxides usually puts it 0.2 to 0.7 eV under the highest, and with nitrogen can put it further. Its conduction edge passes over up to as many empty levels that are spread over fewer than ten atoms.", "run_times": ["r²SCAN and HSE06 on the channel's crystal (4 atoms): 11 s on 16 vCPUs (Intel Xeon).", "melt, quench and vibrations of the glass with PET-MAD, 6 runs (107 atoms): 2,342 to 2,543 s each on 4 vCPUs (AMD EPYC).", "r²SCAN relaxation of the glass in the DFT code, 6 runs (107 atoms): 296 to 766 s each on 16 vCPUs (AMD EPYC).", "levels of the glass in the DFT code, once with HSE06 and twice with dielectric-dependent PBE0, 6 runs (107 atoms): 340 to 568 s each on 16 vCPUs (AMD EPYC, Intel Xeon).", "melt and quench of the insulator on the channel with PET-MAD, 10 runs (287 atoms): 1,378 to 2,282 s each on 16 vCPUs (AMD EPYC).", "r²SCAN relaxation of the stack in the DFT code, 10 runs (377 atoms): 368 to 902 s each on 16 vCPUs (AMD EPYC, Intel Xeon)."]}